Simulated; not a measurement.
{"formula": "Ca3Ga5", "space_group": "Cmcm", "property": "plasma frequency and Fermi velocity", "method": {"name": "r²SCAN", "program": "The DFT code and BoltzTraP2 26.3.1", "known_error": "In our tests on 28 metals, its plasma frequencies missed the measured ones by 13% in the median and were mostly too high, most of all in the magnets Fe and FeSn, at 1.7 and 2.6 times the measured."}, "notes": ["BoltzTraP2 interpolated the bands from 134 irreducible k-points. The sums over the Fermi surface are at 300 K, without spin–orbit coupling. The plasma frequency is Drude's, unscreened. All electrons are taken to have one mean free path λ, which isn't calculated. Correlations that make electrons heavier are left out."], "structure": {"cell": {"a": 4.424, "b": 10.715, "c": 14.946}, "sites": [["Ca", "4c", 0, 0.1294, 0.25], ["Ca", "8f", 0, 0.4107, 0.1094], ["Ga", "4c", 0, 0.8353, 0.25], ["Ga", "8f", 0, 0.116, 0.0335], ["Ga", "8f", 0, 0.2922, 0.5996]], "relaxed_in": "r²SCAN", "starting_structure": "a calculated one from the Materials Project"}, "values": {"plasma_frequency_eV": 2.9, "rms_fermi_velocity_1e5_m_per_s": 5.42, "resistivity_times_mean_free_path_1e-16_ohm_m2": 33.0, "lowest_plasma_frequency_eV": 2.02, "highest_plasma_frequency_eV": 3.87, "resistivity_times_mean_free_path_along_best_axis_1e-16_ohm_m2": 18.8, "resistivity_times_mean_free_path_along_worst_axis_1e-16_ohm_m2": 64.6}, "ground_state": {"method": "r²SCAN", "program": "dft", "energy_above_hull_meV_per_atom": 0, "magnetic_order": "none"}, "notes_on_the_results": {"notes": ["The plasma frequency is 3.87 eV along a, 2.50 along c and 2.02 along b, with a root mean square of 2.90. On their own k-mesh, these sums have 0.24 states per eV and atom at the Fermi level.", "The resistivity times λ is 18.8 × 10⁻¹⁶ Ω m² along a, 44.6 along c and 64.6 along b, with a harmonic mean of 33.0."]}, "run_times": {"this_property": ["r²SCAN single point with band energies, 3 runs (16 atoms, 180 k-points): from 19 s (bands at 60 k-points) to 37 s (bands at 320 k-points) on 16 vCPUs (AMD EPYC), summing to 78 s.", "BoltzTraP2, band interpolation and Boltzmann transport, 2 runs (16 atoms, 8 bands): 3 s (60 irreducible k-points) and 4 s (134 irreducible k-points) on 4 vCPUs (AMD EPYC).", "Together these used 21 vCPU-minutes."]}}